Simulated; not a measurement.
{"formula": "CdOH", "space_group": "C2/m", "property": "relaxed structure and formation energy", "method": {"name": "r²SCAN+rVV10", "program": "dft", "known_error": "On layered crystals in our tests, it missed measured formation enthalpies by 0.08 eV per atom and volumes by 1.9% on average. Its competing phases and elements may have used any of our builds. Put on one zero, their energies agreed within 0.13 meV per atom in nine of ten, but about one magnetic run in fifty ended in another state."}, "notes": ["The hull is built from a list of measured and predicted phases of these elements, in the same method. Most of those were relaxed by a learned potential and then loosely by DFT, which in a few left the potential's cell as it was.", "The formation energy leaves out zero-point energy, which matters with so much hydrogen.", "The formation energy is relative to hcp Cd, O₂ molecules and H₂ molecules.", "Our list of phases has no other structure of this formula, so none was compared.", "The gap of an oxide of Zn, Cd, In or tetravalent Sn in r²SCAN+rVV10 is often half the real one."], "caution": "Some of these results are doubtful; see the notes after them.", "structure": {"cell": {"a": 11.684, "b": 3.547, "c": 4.276, "beta": 115.49}, "sites": [["Cd", "4i", 0.1027, 0, 0.2986], ["O", "4i", 0.3071, 0, 0.3416], ["H", "4i", 0.3209, 0, 0.1347]], "relaxed_in": "r²SCAN+rVV10", "before_relaxation": {"source": "a calculated one from the Alexandria database", "space_group": "C2/m", "cell": {"a": 11.352, "b": 3.67, "c": 4.974, "beta": 115.47}, "sites": [["Cd", "4i", 0.1062, 0, 0.2625], ["O", "4i", 0.3292, 0, 0.4117], ["H", "4i", 0.3633, 0, 0.2617]]}}, "values": {"formation_energy_eV_per_atom": -0.919, "energy_above_hull_meV_per_atom": 72, "cohesive_energy_eV_per_atom": 3.09, "band_gap_eV": 0.69, "gap_is_direct": false, "least_direct_gap_eV": 2.15, "density_g_per_cm3": 5.37, "volume_Å3_per_atom": 13.33, "magnetic_order": "none", "dimensions_of_bonding": 2, "is_polar": false, "nearest_neighbours_Å": {"O–H": 0.97, "Cd–O": 2.29}, "neighbours": {"Cd": "3 O (2 at 2.29 and 1 at 2.31 Å) and 1 Cd at 2.65 Å [CdO₃, with angles of 78 and 102°]", "O": "1 H at 0.97 Å and 3 Cd (2 at 2.29 and 1 at 2.31 Å)", "H": "1 O at 0.97 Å, facing 2 O at 2.63 Å (O–H···O 116°)"}, "lowest_mixture_of_other_formulas": [{"formula": "Cd(OH)2", "space_group": "Cm", "share_of_atoms": 0.833, "formation_energy_eV_per_atom": -1.19, "structure_is_from": "the Materials Project"}, {"formula": "Cd", "share_of_atoms": 0.167}], "energy_above_that_mixture_meV_per_atom": 72}, "notes_on_the_results": {"notes": ["DFT reaches this structure both by itself and after a learned potential has taken the relaxation's first steps. No distortion of lower symmetry was looked for, except any that an order of spins or orbitals brings, so the crystal may be unstable against one.", "With a gap as narrow as this crystal's, r²SCAN+rVV10 can put the wrong valley lowest, as it does in Ge.", "Through its 3 O, Cd shares edges with 2 Cd, and corners with 2 Cd (Cd–O–Cd 102°).", "The strongest bonds, judged by their lengths, form layers, and the shortest contact between those is H–H at 2.36 Å. Between atoms other than H it is O–O at 3.18 Å.", "No moments survive from a start with parallel spins.", "The band gap is indirect, from a point near k = (0.02, 0.46, −0.5) to the zone-boundary point k = (1, 0, −0.5). The least direct gap lies at the zone-boundary point k = (1, 0, 0). Here k is in the reciprocal axes of the conventional cell."]}, "run_times": {"relaxation_and_ground_state": ["The learned potential PET-MAD, first guess at the structure, which DFT may not use (6 atoms): 11 s on 4 vCPUs (Intel Xeon).", "r²SCAN+rVV10 single point, 4 runs (6 atoms): from 8 s to 14 s (both of those: 576 k-points) on 4 vCPUs (Intel Xeon), summing to 42 s.", "r²SCAN+rVV10 relaxation, 6 runs (6 atoms): from 7 s (120 k-points, 3 steps) to 30 s (120 k-points, 14 steps) on 4 vCPUs (Intel Xeon), summing to 96 s.", "r²SCAN+rVV10 relaxation, 3 runs (6 atoms): from 3 s (243 k-points, 3 steps) to 6 s (540 k-points, 2 steps) on 16 vCPUs, summing to 15 s.", "r²SCAN+rVV10 single point with band energies (6 atoms, 288 k-points, bands at 467 k-points): 5 s on 16 vCPUs (Intel Xeon).", "r²SCAN+rVV10 single point with band energies, 2 runs (6 atoms, 288 k-points): 10 s (bands at 44 k-points) and 12 s (bands at 47 k-points) on 4 vCPUs (Intel Xeon).", "Together these used 17 vCPU-minutes."]}}